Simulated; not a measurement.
{"material": "amorphous Ge₀.₆Mg₀.₄O₁.₆ on GaN", "family": "amorphous insulators on GaN and silicon carbide", "design": {"channel": "GaN", "host": "Ge", "guest": "Mg", "share": 0.4, "nitrogen": 0}, "what": "one periodic stack of amorphous Ge₀.₆Mg₀.₄O₁.₆ and GaN(0001), with two interfaces", "formula": "Ga120Mg19Ge29H18N120O86", "method": "Quenched from the melt with the learned potential PET-MAD, and partly relaxed in r²SCAN with the channel's inner planes held. The barriers use this stack's line-up, HSE06 edges for the channel, and dielectric-dependent PBE0 edges for the vibrating glass. The channel is two mirrored halves, whose backs are capped with hydrogen and face each other across a gap.", "check_against_measurements": {"summary": "Barriers for holes were compared with 18 photoemission values from three groups, mostly of simple oxides on GaN. A change of insulator within one group's values was 0.63 eV off, against 1.03 eV for predicting no change, but among the metal oxides alone it was hardly better than predicting no change. Barriers for electrons failed the same check (1.6 eV off, no better than no change), and oxynitrides, the interface's own dipole and the other properties are unchecked.", "properties": {"barrier for holes": {"bar": "missed, with an error in a change of 0.63 eV, where 0.5 was allowed and predicting no change gives 1.03", "least_change_taken_as_resolved": "0.65 eV"}}, "failed": {"barrier for electrons": "an error in a change of 1.63 eV, against a bar of 0.50 and 1.60 for predicting no change"}}, "caveats": ["The hybrid's gaps of these glasses can miss those of real films by about 2 eV either way. Silica's is 9.9 eV against a measured 8.9 (Afanas'ev and Stesmans, 2000), and MgO's barriers on GaN are 2.3 eV for holes and 0.1 for electrons, against a measured 1.2 and 2.8 (Supardan and colleagues, 2019)."], "caution": "Some of these results are doubtful; see the notes after them.", "quench_ps": 13.8, "barriers_ev": {"electrons": 0.953, "holes": 1.994}, "r2scan_gap_at_one_k_point_ev": 2.244, "largest_force_left_ev_angstrom": 0.084, "structure_from_learned_potential": {"lattice_angstrom": [[9.567, 5.524, 0.0], [-9.567, 5.524, 0.0], [0.0, 0.0, 47.581]], "sites_fractional": [["Ga", 0.0062, 0.4998, 0.5905], ["Ga", 0.1629, 0.8376, 0.59], ["Ga", 0.0003, 0.0016, 0.5897], ["Ga", 0.1732, 0.3353, 0.5907], ["Ga", 0.3335, 0.6663, 0.5897], ["Ga", 0.3358, 0.1692, 0.5903], ["Ga", 0.5041, 0.5037, 0.5883], ["Ga", 0.6657, 0.8362, 0.5879], ["Ga", 0.4977, 0.997, 0.5896], ["Ga", 0.6696, 0.3311, 0.5914], ["Ga", 0.8378, 0.6689, 0.5895], ["Ga", 0.8383, 0.1699, 0.5888], ["N", 0.1676, 0.6711, 0.5772], ["N", 0.334, 0.0024, 0.5767], ["N", 0.1683, 0.1658, 0.5766], ["N", 0.3364, 0.5023, 0.5756], ["N", 0.4988, 0.8332, 0.5752], ["N", 0.5048, 0.3348, 0.5767], ["N", 0.6705, 0.6701, 0.5763], ["N", 0.8339, 0.0015, 0.5759], ["N", 0.6665, 0.164, 0.5766], ["N", 0.8365, 0.4997, 0.5776], ["N", 0.998, 0.8351, 0.5751], ["N", 0.0064, 0.3339, 0.5759], ["Ga", 0.1667, 0.6673, 0.5357], ["Ga", 0.3333, 0.0005, 0.5355], ["Ga", 0.1669, 0.1666, 0.5355], ["Ga", 0.3333, 0.5001, 0.535], ["Ga", 0.4994, 0.8333, 0.5347], ["Ga", 0.5008, 0.333, 0.5355], ["Ga", 0.6674, 0.667, 0.535], ["Ga", 0.8338, 0.0004, 0.5349], ["Ga", 0.6664, 0.1662, 0.5354], ["Ga", 0.8338, 0.4996, 0.5359], ["Ga", 0.9998, 0.8337, 0.5348], ["Ga", 0.0014, 0.3335, 0.5352], ["N", 0.0, 0.5, 0.5216], ["N", 0.1667, 0.8333, 0.5216], ["N", 0.0, 0.0, 0.5216], ["N", 0.1667, 0.3333, 0.5216], ["N", 0.3333, 0.6667, 0.5216], ["N", 0.3333, 0.1667, 0.5216], ["N", 0.5, 0.5, 0.5216], ["N", 0.6667, 0.8333, 0.5216], ["N", 0.5, 0.0, 0.5216], ["N", 0.6667, 0.3333, 0.5216], ["N", 0.8333, 0.6667, 0.5216], ["N", 0.8333, 0.1667, 0.5216], ["Ga", 0.0, 0.5, 0.4805], ["Ga", 0.1667, 0.8333, 0.4805], ["Ga", 0.0, 0.0, 0.4805], ["Ga", 0.1667, 0.3333, 0.4805], ["Ga", 0.3333, 0.6667, 0.4805], ["Ga", 0.3333, 0.1667, 0.4805], ["Ga", 0.5, 0.5, 0.4805], ["Ga", 0.6667, 0.8333, 0.4805], ["Ga", 0.5, 0.0, 0.4805], ["Ga", 0.6667, 0.3333, 0.4805], ["Ga", 0.8333, 0.6667, 0.4805], ["Ga", 0.8333, 0.1667, 0.4805], ["N", 0.1667, 0.6667, 0.4671], ["N", 0.3333, 1.0, 0.4671], ["N", 0.1667, 0.1667, 0.4671], ["N", 0.3333, 0.5, 0.4671], ["N", 0.5, 0.8333, 0.4671], ["N", 0.5, 0.3333, 0.4671], ["N", 0.6667, 0.6667, 0.4671], ["N", 0.8333, 1.0, 0.4671], ["N", 0.6667, 0.1667, 0.4671], ["N", 0.8333, 0.5, 0.4671], ["N", 0.0, 0.8333, 0.4671], ["N", 1.0, 0.3333, 0.4671], ["Ga", 0.1667, 0.6667, 0.4259], ["Ga", 0.3333, 1.0, 0.4259], ["Ga", 0.1667, 0.1667, 0.4259], ["Ga", 0.3333, 0.5, 0.4259], ["Ga", 0.5, 0.8333, 0.4259], ["Ga", 0.5, 0.3333, 0.4259], ["Ga", 0.6667, 0.6667, 0.4259], ["Ga", 0.8333, 1.0, 0.4259], ["Ga", 0.6667, 0.1667, 0.4259], ["Ga", 0.8333, 0.5, 0.4259], ["Ga", 0.0, 0.8333, 0.4259], ["Ga", 1.0, 0.3333, 0.4259], ["N", 0.0, 0.5, 0.4125], ["N", 0.1667, 0.8333, 0.4125], ["N", 0.0, 0.0, 0.4125], ["N", 0.1667, 0.3333, 0.4125], ["N", 0.3333, 0.6667, 0.4125], ["N", 0.3333, 0.1667, 0.4125], ["N", 0.5, 0.5, 0.4125], ["N", 0.6667, 0.8333, 0.4125], ["N", 0.5, 0.0, 0.4125], ["N", 0.6667, 0.3333, 0.4125], ["N", 0.8333, 0.6667, 0.4125], ["N", 0.8333, 0.1667, 0.4125], ["Ga", 0.0, 0.5, 0.3713], ["Ga", 0.1667, 0.8333, 0.3713], ["Ga", 0.0, 0.0, 0.3713], ["Ga", 0.1667, 0.3333, 0.3713], ["Ga", 0.3333, 0.6667, 0.3713], ["Ga", 0.3333, 0.1667, 0.3713], ["Ga", 0.5, 0.5, 0.3713], ["Ga", 0.6667, 0.8333, 0.3713], ["Ga", 0.5, 0.0, 0.3713], ["Ga", 0.6667, 0.3333, 0.3713], ["Ga", 0.8333, 0.6667, 0.3713], ["Ga", 0.8333, 0.1667, 0.3713], ["N", 0.1667, 0.6667, 0.3579], ["N", 0.3333, 1.0, 0.3579], ["N", 0.1667, 0.1667, 0.3579], ["N", 0.3333, 0.5, 0.3579], ["N", 0.5, 0.8333, 0.3579], ["N", 0.5, 0.3333, 0.3579], ["N", 0.6667, 0.6667, 0.3579], ["N", 0.8333, 1.0, 0.3579], ["N", 0.6667, 0.1667, 0.3579], ["N", 0.8333, 0.5, 0.3579], ["N", 0.0, 0.8333, 0.3579], ["N", 1.0, 0.3333, 0.3579], ["H", 0.3333, 1.0, 0.3365], ["H", 0.1667, 0.1667, 0.3365], ["H", 0.3333, 0.5, 0.3365], ["H", 0.5, 0.8333, 0.3365], ["H", 0.6667, 0.6667, 0.3365], ["H", 0.6667, 0.1667, 0.3365], ["H", 0.8333, 0.5, 0.3365], ["H", 0.0, 0.8333, 0.3365], ["H", 1.0, 0.3333, 0.3365], ["Ga", 0.0026, 0.5012, 0.0015], ["Ga", 0.1695, 0.8391, 0.0006], ["Ga", 0.004, 0.0022, 0.9997], ["Ga", 0.164, 0.3371, 0.0011], ["Ga", 0.3363, 0.6704, 0.9969], ["Ga", 0.3327, 0.1703, 0.0024], ["Ga", 0.503, 0.5053, 0.9988], ["Ga", 0.6722, 0.8376, 0.9998], ["Ga", 0.5005, 0.0036, 0.0], ["Ga", 0.6704, 0.3376, 1.0], ["Ga", 0.8389, 0.6652, 0.0003], ["Ga", 0.8355, 0.1683, 0.9989], ["N", 0.1712, 0.6703, 0.0122], ["N", 0.3362, 0.0041, 0.0147], ["N", 0.1661, 0.1707, 0.0144], ["N", 0.3346, 0.5042, 0.0127], ["N", 0.5025, 0.8362, 0.0124], ["N", 0.503, 0.3386, 0.0128], ["N", 0.6726, 0.6702, 0.0129], ["N", 0.8362, 0.0029, 0.013], ["N", 0.6688, 0.1688, 0.0128], ["N", 0.8359, 0.4999, 0.0148], ["N", 0.0014, 0.8352, 0.0139], ["N", 0.9971, 0.3334, 0.0146], ["Ga", 0.1682, 0.6674, 0.054], ["Ga", 0.3339, 0.0003, 0.055], ["Ga", 0.166, 0.1669, 0.0549], ["Ga", 0.3338, 0.501, 0.0539], ["Ga", 0.5, 0.8334, 0.0538], ["Ga", 0.501, 0.3347, 0.0542], ["Ga", 0.6678, 0.6672, 0.0541], ["Ga", 0.8338, 0.0005, 0.0541], ["Ga", 0.6673, 0.167, 0.054], ["Ga", 0.8336, 0.5, 0.055], ["Ga", 0.0001, 0.8336, 0.0545], ["Ga", 0.9991, 0.3327, 0.0549], ["N", 0.0, 0.5, 0.068], ["N", 0.1667, 0.8333, 0.068], ["N", 0.0, 0.0, 0.068], ["N", 0.1667, 0.3333, 0.068], ["N", 0.3333, 0.6667, 0.068], ["N", 0.3333, 0.1667, 0.068], ["N", 0.5, 0.5, 0.068], ["N", 0.6667, 0.8333, 0.068], ["N", 0.5, 0.0, 0.068], ["N", 0.6667, 0.3333, 0.068], ["N", 0.8333, 0.6667, 0.068], ["N", 0.8333, 0.1667, 0.068], ["Ga", 0.0, 0.5, 0.1092], ["Ga", 0.1667, 0.8333, 0.1092], ["Ga", 0.0, 0.0, 0.1092], ["Ga", 0.1667, 0.3333, 0.1092], ["Ga", 0.3333, 0.6667, 0.1092], ["Ga", 0.3333, 0.1667, 0.1092], ["Ga", 0.5, 0.5, 0.1092], ["Ga", 0.6667, 0.8333, 0.1092], ["Ga", 0.5, 0.0, 0.1092], ["Ga", 0.6667, 0.3333, 0.1092], ["Ga", 0.8333, 0.6667, 0.1092], ["Ga", 0.8333, 0.1667, 0.1092], ["N", 0.1667, 0.6667, 0.1226], ["N", 0.3333, 1.0, 0.1226], ["N", 0.1667, 0.1667, 0.1226], ["N", 0.3333, 0.5, 0.1226], ["N", 0.5, 0.8333, 0.1226], ["N", 0.5, 0.3333, 0.1226], ["N", 0.6667, 0.6667, 0.1226], ["N", 0.8333, 1.0, 0.1226], ["N", 0.6667, 0.1667, 0.1226], ["N", 0.8333, 0.5, 0.1226], ["N", 0.0, 0.8333, 0.1226], ["N", 1.0, 0.3333, 0.1226], ["Ga", 0.1667, 0.6667, 0.1638], ["Ga", 0.3333, 1.0, 0.1638], ["Ga", 0.1667, 0.1667, 0.1638], ["Ga", 0.3333, 0.5, 0.1638], ["Ga", 0.5, 0.8333, 0.1638], ["Ga", 0.5, 0.3333, 0.1638], ["Ga", 0.6667, 0.6667, 0.1638], ["Ga", 0.8333, 1.0, 0.1638], ["Ga", 0.6667, 0.1667, 0.1638], ["Ga", 0.8333, 0.5, 0.1638], ["Ga", 0.0, 0.8333, 0.1638], ["Ga", 1.0, 0.3333, 0.1638], ["N", 0.0, 0.5, 0.1772], ["N", 0.1667, 0.8333, 0.1772], ["N", 0.0, 0.0, 0.1772], ["N", 0.1667, 0.3333, 0.1772], ["N", 0.3333, 0.6667, 0.1772], ["N", 0.3333, 0.1667, 0.1772], ["N", 0.5, 0.5, 0.1772], ["N", 0.6667, 0.8333, 0.1772], ["N", 0.5, 0.0, 0.1772], ["N", 0.6667, 0.3333, 0.1772], ["N", 0.8333, 0.6667, 0.1772], ["N", 0.8333, 0.1667, 0.1772], ["Ga", 0.0, 0.5, 0.2183], ["Ga", 0.1667, 0.8333, 0.2183], ["Ga", 0.0, 0.0, 0.2183], ["Ga", 0.1667, 0.3333, 0.2183], ["Ga", 0.3333, 0.6667, 0.2183], ["Ga", 0.3333, 0.1667, 0.2183], ["Ga", 0.5, 0.5, 0.2183], ["Ga", 0.6667, 0.8333, 0.2183], ["Ga", 0.5, 0.0, 0.2183], ["Ga", 0.6667, 0.3333, 0.2183], ["Ga", 0.8333, 0.6667, 0.2183], ["Ga", 0.8333, 0.1667, 0.2183], ["N", 0.1667, 0.6667, 0.2318], ["N", 0.3333, 1.0, 0.2318], ["N", 0.1667, 0.1667, 0.2318], ["N", 0.3333, 0.5, 0.2318], ["N", 0.5, 0.8333, 0.2318], ["N", 0.5, 0.3333, 0.2318], ["N", 0.6667, 0.6667, 0.2318], ["N", 0.8333, 1.0, 0.2318], ["N", 0.6667, 0.1667, 0.2318], ["N", 0.8333, 0.5, 0.2318], ["N", 0.0, 0.8333, 0.2318], ["N", 1.0, 0.3333, 0.2318], ["H", 0.3333, 1.0, 0.2532], ["H", 0.1667, 0.1667, 0.2532], ["H", 0.3333, 0.5, 0.2532], ["H", 0.5, 0.8333, 0.2532], ["H", 0.6667, 0.6667, 0.2532], ["H", 0.6667, 0.1667, 0.2532], ["H", 0.8333, 0.5, 0.2532], ["H", 0.0, 0.8333, 0.2532], ["H", 1.0, 0.3333, 0.2532], ["Mg", 0.6921, 0.19, 0.8635], ["O", 0.8893, 0.6262, 0.7058], ["O", 0.4905, 0.0313, 0.9614], ["O", 0.6731, 0.8396, 0.9597], ["Ge", 0.8586, 0.7106, 0.7959], ["Ge", 0.9922, 0.3236, 0.9405], ["Ge", 0.5734, 0.0979, 0.6948], ["O", 0.8432, 0.6928, 0.6285], ["O", 0.7538, 0.7662, 0.8139], ["Ge", 0.9756, 0.8513, 0.6458], ["O", 0.4601, 0.9577, 0.6284], ["O", 0.0684, 0.5079, 0.7363], ["O", 0.8233, 0.8336, 0.67], ["O", 0.523, 0.8138, 0.6774], ["O", 0.18, 0.7981, 0.7222], ["O", 0.3984, 0.3802, 0.6776], ["O", 0.8826, 0.3881, 0.6743], ["Ge", 0.4951, 0.9761, 0.807], ["Mg", 0.6706, 0.6795, 0.6468], ["Ge", 0.4383, 0.2739, 0.8955], ["O", 0.3121, 0.4112, 0.8174], ["O", 0.8787, 0.574, 0.8097], ["O", 0.5198, 0.5998, 0.7815], ["O", 0.1554, 0.7248, 0.7752], ["O", 0.6417, 0.7103, 0.7244], ["O", 0.7309, 0.3907, 0.8647], ["O", 0.8494, 0.3385, 0.9224], ["O", 0.8371, 0.1615, 0.9593], ["O", 0.6443, 0.8364, 0.6276], ["Ge", 0.411, 0.9971, 0.892], ["O", 0.4465, 0.377, 0.8625], ["O", 0.5694, 0.0197, 0.84], ["O", 0.1343, 0.3978, 0.6803], ["O", 0.8826, 0.5881, 0.9128], ["Mg", 0.4675, 0.3017, 0.7061], ["O", 0.0183, 0.4621, 0.6272], ["O", 0.1301, 0.266, 0.7403], ["O", 0.6989, 0.1042, 0.6701], ["O", 0.0904, 0.2509, 0.862], ["O", 0.1369, 0.4524, 0.9151], ["Ge", 0.1418, 0.086, 0.7384], ["O", 0.5829, 0.4487, 0.9054], ["O", 0.2323, 0.14, 0.8282], ["O", 0.0127, 0.1936, 0.9177], ["O", 0.6253, 0.274, 0.7012], ["Mg", 0.8175, 0.4112, 0.7158], ["O", 0.7853, 0.0991, 0.7775], ["O", 0.3064, 0.1565, 0.9639], ["O", 0.7425, 0.9179, 0.8699], ["O", 0.2786, 0.27, 0.9084], ["Mg", 0.5263, 0.2737, 0.7703], ["O", 0.3668, 0.6858, 0.9578], ["O", 0.1342, 0.6555, 0.672], ["O", 0.5261, 0.3259, 0.8096], ["Ge", 0.8542, 0.4864, 0.9449], ["O", 0.8933, 0.8717, 0.914], ["O", 0.4203, 0.1371, 0.871], ["O", 0.1854, 0.8723, 0.9627], ["O", 0.9657, 0.1106, 0.815], ["O", 0.5164, 0.5375, 0.9609], ["Ge", 0.6082, 0.5902, 0.7515], ["O", 0.0787, 0.8768, 0.6769], ["Mg", 0.5229, 0.5727, 0.8802], ["Mg", 0.8075, 0.9948, 0.6505], ["O", 0.3015, 0.5043, 0.876], ["Mg", 0.8532, 0.9969, 0.9389], ["Ge", 0.2092, 0.6826, 0.7423], ["Ge", 0.1615, 0.3291, 0.8947], ["O", 0.6978, 0.3554, 0.9614], ["Ge", 0.0619, 0.7278, 0.6943], ["O", 0.9995, 0.4799, 0.962], ["O", 0.9708, 0.9929, 0.6286], ["O", 0.1402, 0.8769, 0.6267], ["Ge", 0.8891, 0.2075, 0.8049], ["Mg", 0.7264, 0.3966, 0.8233], ["O", 0.2662, 0.1773, 0.7132], ["Mg", 0.05, 0.5572, 0.802], ["Mg", 0.8431, 0.7895, 0.7113], ["O", 0.4053, 0.0207, 0.6839], ["O", 0.7858, 0.6529, 0.7623], ["O", 0.3175, 0.9314, 0.8107], ["Mg", 0.5583, 0.8819, 0.8701], ["O", 0.6794, 0.3093, 0.6297], ["O", 0.4905, 0.6728, 0.8407], ["O", 0.0086, 0.3633, 0.7848], ["Ge", 0.7817, 0.2605, 0.6485], ["Ge", 0.0703, 0.1067, 0.8422], ["O", 0.5414, 0.0954, 0.7787], ["O", 0.1876, 0.5834, 0.8286], ["Mg", 0.302, 0.6496, 0.9073], ["Ge", 0.3381, 0.0297, 0.9477], ["Ge", 0.8481, 0.8539, 0.8788], ["O", 0.8457, 0.1688, 0.6278], ["O", 0.4755, 0.1844, 0.9233], ["Ge", 0.3828, 0.3067, 0.8291], ["O", 0.2648, 0.9482, 0.9148], ["Ge", 0.1898, 0.8996, 0.7857], ["Ge", 0.5214, 0.6853, 0.9469], ["O", 0.3678, 0.8231, 0.8833], ["O", 0.602, 0.0252, 0.7266], ["Mg", 0.0023, 0.8261, 0.9414], ["O", 0.3655, 0.6939, 0.7395], ["O", 0.348, 0.6671, 0.6282], ["O", 0.8621, 0.2481, 0.7298], ["O", 0.1306, 0.3217, 0.9632], ["Ge", 0.0211, 0.3354, 0.7477], ["O", 0.9802, 0.9523, 0.7323], ["O", 0.3585, 0.1895, 0.63], ["O", 0.5201, 0.4132, 0.7423], ["Ge", 0.0643, 0.4796, 0.6626], ["Ge", 0.7479, 0.5178, 0.8881], ["Mg", 0.5294, 0.8057, 0.7179], ["O", 0.0045, 0.9445, 0.8586], ["Ge", 0.5814, 0.7296, 0.8073], ["Ge", 0.37, 0.3511, 0.642], ["O", 0.598, 0.062, 0.897], ["Ge", 0.3006, 0.5334, 0.8391], ["O", 0.521, 0.5028, 0.6277], ["O", 0.714, 0.3237, 0.7563], ["Mg", 0.3139, 0.0015, 0.649], ["Mg", 0.1611, 0.18, 0.9447], ["Mg", 0.227, 0.3276, 0.7009], ["O", 0.0057, 0.9974, 0.9611], ["O", 0.5317, 0.8461, 0.7945], ["Ge", 0.4795, 0.8189, 0.6433], ["O", 0.2206, 0.3401, 0.6277], ["O", 0.8836, 0.6492, 0.9632], ["O", 0.2429, 0.0524, 0.7645], ["O", 0.0246, 0.8611, 0.7974], ["O", 0.813, 0.2724, 0.8276], ["O", 0.7458, 0.6635, 0.8718], ["Ge", 0.7003, 0.1572, 0.754], ["O", 0.5046, 0.687, 0.9104], ["Mg", 0.6554, 0.1811, 0.936]]}, "structure_after_r2scan": {"lattice_angstrom": [[9.567, 5.524, 0.0], [-9.567, 5.524, 0.0], [0.0, 0.0, 47.581]], "sites_fractional": [["Ga", 0.0054, 0.4979, 0.5908], ["Ga", 0.1616, 0.8364, 0.59], ["Ga", 0.9989, 0.0001, 0.5897], ["Ga", 0.1712, 0.3335, 0.5907], ["Ga", 0.3318, 0.6641, 0.5898], ["Ga", 0.3345, 0.1678, 0.5899], ["Ga", 0.5024, 0.5014, 0.5883], ["Ga", 0.6636, 0.8345, 0.5884], ["Ga", 0.4958, 0.9962, 0.5895], ["Ga", 0.6694, 0.33, 0.5916], ["Ga", 0.8372, 0.6674, 0.5892], ["Ga", 0.8374, 0.1683, 0.5887], ["N", 0.1664, 0.6696, 0.5774], ["N", 0.3325, 0.001, 0.5765], ["N", 0.1667, 0.1646, 0.5765], ["N", 0.3352, 0.5007, 0.5757], ["N", 0.4975, 0.8319, 0.5755], ["N", 0.5046, 0.3337, 0.5767], ["N", 0.6692, 0.6689, 0.5766], ["N", 0.8319, 0.9992, 0.576], ["N", 0.6655, 0.1628, 0.5767], ["N", 0.8362, 0.4983, 0.5777], ["N", 0.9971, 0.8341, 0.5751], ["N", 0.0052, 0.3327, 0.5758], ["Ga", 0.1664, 0.6671, 0.5358], ["Ga", 0.3331, 0.0002, 0.5354], ["Ga", 0.1666, 0.1665, 0.5354], ["Ga", 0.3331, 0.4999, 0.5351], ["Ga", 0.4993, 0.8332, 0.5348], ["Ga", 0.5009, 0.333, 0.5355], ["Ga", 0.6673, 0.6671, 0.5351], ["Ga", 0.8335, 0.0001, 0.535], ["Ga", 0.6662, 0.1661, 0.5355], ["Ga", 0.8338, 0.4994, 0.5359], ["Ga", 0.9997, 0.8337, 0.5348], ["Ga", 0.0014, 0.3335, 0.5352], ["N", 0.0, 0.5, 0.5216], ["N", 0.1667, 0.8333, 0.5216], ["N", 0.0, 0.0, 0.5216], ["N", 0.1667, 0.3333, 0.5216], ["N", 0.3333, 0.6667, 0.5216], ["N", 0.3333, 0.1667, 0.5216], ["N", 0.5, 0.5, 0.5216], ["N", 0.6667, 0.8333, 0.5216], ["N", 0.5, 0.0, 0.5216], ["N", 0.6667, 0.3333, 0.5216], ["N", 0.8333, 0.6667, 0.5216], ["N", 0.8333, 0.1667, 0.5216], ["Ga", 0.0, 0.5, 0.4805], ["Ga", 0.1667, 0.8333, 0.4805], ["Ga", 0.0, 0.0, 0.4805], ["Ga", 0.1667, 0.3333, 0.4805], ["Ga", 0.3333, 0.6667, 0.4805], ["Ga", 0.3333, 0.1667, 0.4805], ["Ga", 0.5, 0.5, 0.4805], ["Ga", 0.6667, 0.8333, 0.4805], ["Ga", 0.5, 0.0, 0.4805], ["Ga", 0.6667, 0.3333, 0.4805], ["Ga", 0.8333, 0.6667, 0.4805], ["Ga", 0.8333, 0.1667, 0.4805], ["N", 0.1667, 0.6667, 0.4671], ["N", 0.3333, 1.0, 0.4671], ["N", 0.1667, 0.1667, 0.4671], ["N", 0.3333, 0.5, 0.4671], ["N", 0.5, 0.8333, 0.4671], ["N", 0.5, 0.3333, 0.4671], ["N", 0.6667, 0.6667, 0.4671], ["N", 0.8333, 1.0, 0.4671], ["N", 0.6667, 0.1667, 0.4671], ["N", 0.8333, 0.5, 0.4671], ["N", 0.0, 0.8333, 0.4671], ["N", 1.0, 0.3333, 0.4671], ["Ga", 0.1667, 0.6667, 0.4259], ["Ga", 0.3333, 1.0, 0.4259], ["Ga", 0.1667, 0.1667, 0.4259], ["Ga", 0.3333, 0.5, 0.4259], ["Ga", 0.5, 0.8333, 0.4259], ["Ga", 0.5, 0.3333, 0.4259], ["Ga", 0.6667, 0.6667, 0.4259], ["Ga", 0.8333, 1.0, 0.4259], ["Ga", 0.6667, 0.1667, 0.4259], ["Ga", 0.8333, 0.5, 0.4259], ["Ga", 0.0, 0.8333, 0.4259], ["Ga", 1.0, 0.3333, 0.4259], ["N", 0.0, 0.5, 0.4125], ["N", 0.1667, 0.8333, 0.4125], ["N", 0.0, 0.0, 0.4125], ["N", 0.1667, 0.3333, 0.4125], ["N", 0.3333, 0.6667, 0.4125], ["N", 0.3333, 0.1667, 0.4125], ["N", 0.5, 0.5, 0.4125], ["N", 0.6667, 0.8333, 0.4125], ["N", 0.5, 0.0, 0.4125], ["N", 0.6667, 0.3333, 0.4125], ["N", 0.8333, 0.6667, 0.4125], ["N", 0.8333, 0.1667, 0.4125], ["Ga", 0.0, 0.5, 0.3713], ["Ga", 0.1667, 0.8333, 0.3713], ["Ga", 0.0, 0.0, 0.3713], ["Ga", 0.1667, 0.3333, 0.3713], ["Ga", 0.3333, 0.6667, 0.3713], ["Ga", 0.3333, 0.1667, 0.3713], ["Ga", 0.5, 0.5, 0.3713], ["Ga", 0.6667, 0.8333, 0.3713], ["Ga", 0.5, 0.0, 0.3713], ["Ga", 0.6667, 0.3333, 0.3713], ["Ga", 0.8333, 0.6667, 0.3713], ["Ga", 0.8333, 0.1667, 0.3713], ["N", 0.1667, 0.6667, 0.3579], ["N", 0.3333, 1.0, 0.3579], ["N", 0.1667, 0.1667, 0.3579], ["N", 0.3333, 0.5, 0.3579], ["N", 0.5, 0.8333, 0.3579], ["N", 0.5, 0.3333, 0.3579], ["N", 0.6667, 0.6667, 0.3579], ["N", 0.8333, 1.0, 0.3579], ["N", 0.6667, 0.1667, 0.3579], ["N", 0.8333, 0.5, 0.3579], ["N", 0.0, 0.8333, 0.3579], ["N", 1.0, 0.3333, 0.3579], ["H", 0.3333, 1.0, 0.3365], ["H", 0.1667, 0.1667, 0.3365], ["H", 0.3333, 0.5, 0.3365], ["H", 0.5, 0.8333, 0.3365], ["H", 0.6667, 0.6667, 0.3365], ["H", 0.6667, 0.1667, 0.3365], ["H", 0.8333, 0.5, 0.3365], ["H", 0.0, 0.8333, 0.3365], ["H", 1.0, 0.3333, 0.3365], ["Ga", 0.0001, 0.4987, 0.0013], ["Ga", 0.1672, 0.8366, 0.0006], ["Ga", 0.0008, 0.9993, 0.9997], ["Ga", 0.1617, 0.3348, 0.0008], ["Ga", 0.3341, 0.668, 0.9972], ["Ga", 0.3301, 0.1678, 0.002], ["Ga", 0.5009, 0.5031, 0.9988], ["Ga", 0.6692, 0.8349, 0.9994], ["Ga", 0.4979, 0.0014, 0.9999], ["Ga", 0.6677, 0.3351, 0.0], ["Ga", 0.8365, 0.6624, 0.0001], ["Ga", 0.833, 0.1658, 0.9991], ["N", 0.1688, 0.6679, 0.0122], ["N", 0.3341, 0.0021, 0.0145], ["N", 0.1639, 0.1684, 0.0141], ["N", 0.3325, 0.5017, 0.0126], ["N", 0.5004, 0.8343, 0.0123], ["N", 0.5004, 0.3362, 0.0126], ["N", 0.6706, 0.6683, 0.0127], ["N", 0.8335, 0.0002, 0.013], ["N", 0.6664, 0.1665, 0.0128], ["N", 0.8338, 0.4976, 0.0146], ["N", 0.9991, 0.8326, 0.0138], ["N", 0.9953, 0.3316, 0.0145], ["Ga", 0.1677, 0.667, 0.0539], ["Ga", 0.3337, 0.0001, 0.055], ["Ga", 0.1657, 0.1668, 0.0548], ["Ga", 0.3333, 0.5006, 0.0539], ["Ga", 0.4998, 0.8333, 0.0538], ["Ga", 0.5005, 0.3344, 0.0542], ["Ga", 0.6676, 0.6671, 0.054], ["Ga", 0.8334, 0.0001, 0.0541], ["Ga", 0.6669, 0.1667, 0.054], ["Ga", 0.8334, 0.4998, 0.055], ["Ga", 0.9996, 0.8333, 0.0545], ["Ga", 0.999, 0.3326, 0.0549], ["N", 0.0, 0.5, 0.068], ["N", 0.1667, 0.8333, 0.068], ["N", 0.0, 0.0, 0.068], ["N", 0.1667, 0.3333, 0.068], ["N", 0.3333, 0.6667, 0.068], ["N", 0.3333, 0.1667, 0.068], ["N", 0.5, 0.5, 0.068], ["N", 0.6667, 0.8333, 0.068], ["N", 0.5, 0.0, 0.068], ["N", 0.6667, 0.3333, 0.068], ["N", 0.8333, 0.6667, 0.068], ["N", 0.8333, 0.1667, 0.068], ["Ga", 0.0, 0.5, 0.1092], ["Ga", 0.1667, 0.8333, 0.1092], ["Ga", 0.0, 0.0, 0.1092], ["Ga", 0.1667, 0.3333, 0.1092], ["Ga", 0.3333, 0.6667, 0.1092], ["Ga", 0.3333, 0.1667, 0.1092], ["Ga", 0.5, 0.5, 0.1092], ["Ga", 0.6667, 0.8333, 0.1092], ["Ga", 0.5, 0.0, 0.1092], ["Ga", 0.6667, 0.3333, 0.1092], ["Ga", 0.8333, 0.6667, 0.1092], ["Ga", 0.8333, 0.1667, 0.1092], ["N", 0.1667, 0.6667, 0.1226], ["N", 0.3333, 1.0, 0.1226], ["N", 0.1667, 0.1667, 0.1226], ["N", 0.3333, 0.5, 0.1226], ["N", 0.5, 0.8333, 0.1226], ["N", 0.5, 0.3333, 0.1226], ["N", 0.6667, 0.6667, 0.1226], ["N", 0.8333, 1.0, 0.1226], ["N", 0.6667, 0.1667, 0.1226], ["N", 0.8333, 0.5, 0.1226], ["N", 0.0, 0.8333, 0.1226], ["N", 1.0, 0.3333, 0.1226], ["Ga", 0.1667, 0.6667, 0.1638], ["Ga", 0.3333, 1.0, 0.1638], ["Ga", 0.1667, 0.1667, 0.1638], ["Ga", 0.3333, 0.5, 0.1638], ["Ga", 0.5, 0.8333, 0.1638], ["Ga", 0.5, 0.3333, 0.1638], ["Ga", 0.6667, 0.6667, 0.1638], ["Ga", 0.8333, 1.0, 0.1638], ["Ga", 0.6667, 0.1667, 0.1638], ["Ga", 0.8333, 0.5, 0.1638], ["Ga", 0.0, 0.8333, 0.1638], ["Ga", 1.0, 0.3333, 0.1638], ["N", 0.0, 0.5, 0.1772], ["N", 0.1667, 0.8333, 0.1772], ["N", 0.0, 0.0, 0.1772], ["N", 0.1667, 0.3333, 0.1772], ["N", 0.3333, 0.6667, 0.1772], ["N", 0.3333, 0.1667, 0.1772], ["N", 0.5, 0.5, 0.1772], ["N", 0.6667, 0.8333, 0.1772], ["N", 0.5, 0.0, 0.1772], ["N", 0.6667, 0.3333, 0.1772], ["N", 0.8333, 0.6667, 0.1772], ["N", 0.8333, 0.1667, 0.1772], ["Ga", 0.0, 0.5, 0.2183], ["Ga", 0.1667, 0.8333, 0.2183], ["Ga", 0.0, 0.0, 0.2183], ["Ga", 0.1667, 0.3333, 0.2183], ["Ga", 0.3333, 0.6667, 0.2183], ["Ga", 0.3333, 0.1667, 0.2183], ["Ga", 0.5, 0.5, 0.2183], ["Ga", 0.6667, 0.8333, 0.2183], ["Ga", 0.5, 0.0, 0.2183], ["Ga", 0.6667, 0.3333, 0.2183], ["Ga", 0.8333, 0.6667, 0.2183], ["Ga", 0.8333, 0.1667, 0.2183], ["N", 0.1667, 0.6667, 0.2318], ["N", 0.3333, 1.0, 0.2318], ["N", 0.1667, 0.1667, 0.2318], ["N", 0.3333, 0.5, 0.2318], ["N", 0.5, 0.8333, 0.2318], ["N", 0.5, 0.3333, 0.2318], ["N", 0.6667, 0.6667, 0.2318], ["N", 0.8333, 1.0, 0.2318], ["N", 0.6667, 0.1667, 0.2318], ["N", 0.8333, 0.5, 0.2318], ["N", 0.0, 0.8333, 0.2318], ["N", 1.0, 0.3333, 0.2318], ["H", 0.3333, 1.0, 0.2532], ["H", 0.1667, 0.1667, 0.2532], ["H", 0.3333, 0.5, 0.2532], ["H", 0.5, 0.8333, 0.2532], ["H", 0.6667, 0.6667, 0.2532], ["H", 0.6667, 0.1667, 0.2532], ["H", 0.8333, 0.5, 0.2532], ["H", 0.0, 0.8333, 0.2532], ["H", 1.0, 0.3333, 0.2532], ["Mg", 0.6704, 0.1771, 0.8619], ["O", 0.8809, 0.6196, 0.705], ["O", 0.4847, 0.0261, 0.9611], ["O", 0.6662, 0.8345, 0.9593], ["Ge", 0.8374, 0.6953, 0.7934], ["Ge", 0.9839, 0.3161, 0.9405], ["Ge", 0.5735, 0.0905, 0.6939], ["O", 0.842, 0.6887, 0.6283], ["O", 0.7321, 0.7505, 0.8113], ["Ge", 0.9719, 0.8477, 0.6457], ["O", 0.454, 0.9561, 0.6283], ["O", 0.0445, 0.4909, 0.7358], ["O", 0.8158, 0.8262, 0.6698], ["O", 0.501, 0.8301, 0.6786], ["O", 0.17, 0.7874, 0.7216], ["O", 0.3973, 0.3677, 0.6774], ["O", 0.8914, 0.3787, 0.6752], ["Ge", 0.4741, 0.9588, 0.8051], ["Mg", 0.6691, 0.671, 0.6464], ["Ge", 0.4257, 0.2622, 0.8945], ["O", 0.2935, 0.3963, 0.8166], ["O", 0.858, 0.5608, 0.8081], ["O", 0.4988, 0.5806, 0.779], ["O", 0.1356, 0.7083, 0.7743], ["O", 0.6193, 0.6915, 0.7223], ["O", 0.7141, 0.3796, 0.8636], ["O", 0.8404, 0.3301, 0.9225], ["O", 0.8325, 0.1561, 0.9596], ["O", 0.6372, 0.8314, 0.6287], ["Ge", 0.3978, 0.9832, 0.8908], ["O", 0.4315, 0.3633, 0.8613], ["O", 0.5517, 0.0038, 0.8379], ["O", 0.1598, 0.4206, 0.6813], ["O", 0.8683, 0.5761, 0.9121], ["Mg", 0.4448, 0.2518, 0.7016], ["O", 0.0163, 0.4551, 0.6275], ["O", 0.1196, 0.2567, 0.7406], ["O", 0.6978, 0.0998, 0.6689], ["O", 0.0766, 0.2391, 0.8616], ["O", 0.1267, 0.4424, 0.9147], ["Ge", 0.1226, 0.0751, 0.7371], ["O", 0.5684, 0.4376, 0.9043], ["O", 0.2142, 0.1257, 0.8275], ["O", 0.0033, 0.1842, 0.9177], ["O", 0.6304, 0.2666, 0.7023], ["Mg", 0.816, 0.4055, 0.7169], ["O", 0.7619, 0.0816, 0.7783], ["O", 0.2998, 0.1503, 0.9635], ["O", 0.7305, 0.9078, 0.8703], ["O", 0.2664, 0.2575, 0.9075], ["Mg", 0.5093, 0.2598, 0.7688], ["O", 0.3609, 0.6799, 0.958], ["O", 0.1263, 0.6564, 0.6701], ["O", 0.507, 0.3108, 0.8083], ["Ge", 0.8458, 0.4794, 0.9445], ["O", 0.8835, 0.862, 0.9138], ["O", 0.408, 0.1245, 0.8701], ["O", 0.1797, 0.8679, 0.9626], ["O", 0.9457, 0.0954, 0.8152], ["O", 0.5129, 0.5333, 0.9607], ["Ge", 0.5855, 0.5679, 0.7489], ["O", 0.0738, 0.8753, 0.677], ["Mg", 0.5078, 0.5594, 0.8796], ["Mg", 0.8036, 0.9903, 0.6506], ["O", 0.2888, 0.492, 0.8752], ["Mg", 0.8455, 0.99, 0.9387], ["Ge", 0.1892, 0.6649, 0.7417], ["Ge", 0.1485, 0.317, 0.8943], ["O", 0.6898, 0.3499, 0.9614], ["Ge", 0.0527, 0.7228, 0.6935], ["O", 0.9911, 0.4727, 0.9618], ["O", 0.9655, 0.988, 0.6285], ["O", 0.1371, 0.8751, 0.6267], ["Ge", 0.8701, 0.1928, 0.8048], ["Mg", 0.7071, 0.3837, 0.8219], ["O", 0.2441, 0.1624, 0.7114], ["Mg", 0.0296, 0.5423, 0.802], ["Mg", 0.826, 0.7763, 0.7114], ["O", 0.4075, 0.0533, 0.6841], ["O", 0.7652, 0.6359, 0.7597], ["O", 0.2968, 0.9162, 0.8091], ["Mg", 0.5467, 0.8714, 0.8689], ["O", 0.6851, 0.3111, 0.63], ["O", 0.4732, 0.6578, 0.8388], ["O", 0.9923, 0.3478, 0.7847], ["Ge", 0.7876, 0.2606, 0.6484], ["Ge", 0.0534, 0.0935, 0.8419], ["O", 0.5178, 0.0762, 0.7764], ["O", 0.1687, 0.5673, 0.8282], ["Mg", 0.291, 0.638, 0.9067], ["Ge", 0.3322, 0.0237, 0.9472], ["Ge", 0.8351, 0.842, 0.8788], ["O", 0.8462, 0.1648, 0.6276], ["O", 0.4662, 0.1766, 0.9225], ["Ge", 0.3648, 0.2924, 0.8281], ["O", 0.2568, 0.9378, 0.9145], ["Ge", 0.1697, 0.8852, 0.7839], ["Ge", 0.5145, 0.679, 0.9465], ["O", 0.355, 0.8098, 0.8822], ["O", 0.5888, 0.0112, 0.7259], ["Mg", 0.995, 0.8211, 0.9416], ["O", 0.3425, 0.6695, 0.7382], ["O", 0.3431, 0.6644, 0.6285], ["O", 0.8469, 0.229, 0.7303], ["O", 0.1242, 0.3154, 0.963], ["Ge", 0.0057, 0.3203, 0.7478], ["O", 0.9592, 0.942, 0.7322], ["O", 0.3545, 0.1867, 0.6294], ["O", 0.4973, 0.3909, 0.7397], ["Ge", 0.0715, 0.481, 0.6626], ["Ge", 0.734, 0.5067, 0.8874], ["Mg", 0.5103, 0.792, 0.7181], ["O", 0.9901, 0.9315, 0.8582], ["Ge", 0.5587, 0.7105, 0.8048], ["Ge", 0.3646, 0.3465, 0.6419], ["O", 0.5845, 0.0498, 0.8956], ["Ge", 0.2837, 0.5192, 0.8383], ["O", 0.5163, 0.499, 0.6277], ["O", 0.7032, 0.3118, 0.7579], ["Mg", 0.3104, 0.001, 0.6487], ["Mg", 0.1532, 0.1727, 0.9445], ["Mg", 0.2392, 0.337, 0.7031], ["O", 0.9983, 0.9908, 0.961], ["O", 0.5056, 0.8255, 0.7922], ["Ge", 0.4731, 0.8177, 0.6433], ["O", 0.2153, 0.3372, 0.6279], ["O", 0.8778, 0.6433, 0.9628], ["O", 0.2232, 0.0378, 0.7628], ["O", 0.0034, 0.8458, 0.7949], ["O", 0.7966, 0.262, 0.827], ["O", 0.7323, 0.653, 0.8713], ["Ge", 0.6838, 0.1434, 0.7538], ["O", 0.4926, 0.6755, 0.91], ["Mg", 0.6456, 0.175, 0.9355]]}, "definitions": "The barrier for holes is the channel's valence edge less the insulator's, and that for electrons is the insulator's conduction edge less the channel's. By our own rule, the glass's valence edge passes over one filled level for every 20 anions, which in oxides usually puts it 0.2 to 0.7 eV under the highest, and with nitrogen can put it further. Its conduction edge passes over up to as many empty levels that are spread over fewer than ten atoms.", "notes_on_the_results": {"known_limit": "Against 12 measured cases on GaN and SiC, ten of this method's conduction edges were within about 0.8 eV, as often high as low. MgO's was about 3 eV too low, and that of an oxide of Al and Ti 1.5 eV too high. So a change in the barrier for electrons between insulators was no better than predicting none. "}, "run_times": ["r²SCAN and HSE06 on the channel's crystal (4 atoms): 11 s on 16 vCPUs (Intel Xeon).", "melt, quench and vibrations of the glass with PET-MAD, 6 runs (117 atoms): 1,031 to 1,097 s each on 4 vCPUs (Intel Xeon).", "r²SCAN relaxation of the glass in the DFT code, 6 runs (117 atoms): 153 to 381 s each on 16 vCPUs (AMD EPYC, Intel Xeon).", "levels of the glass in the DFT code, once with HSE06 and twice with dielectric-dependent PBE0, 6 runs (117 atoms): 289 to 491 s each on 16 vCPUs (AMD EPYC).", "melt and quench of the insulator on the channel with PET-MAD, 10 runs (302 atoms): 1,210 to 2,811 s each on 16 vCPUs (AMD EPYC).", "r²SCAN relaxation of the stack in the DFT code, 10 runs (392 atoms): 308 to 694 s each on 16 vCPUs (AMD EPYC, Intel Xeon)."]}